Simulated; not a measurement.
{"formula": "Ce2Ni3Os", "space_group": "R-3m", "property": "relaxed structure and formation energy", "method": {"name": "r²SCAN", "program": "dft", "known_error": "On alloys and other crystals with few anions or none in our tests, it missed measured formation enthalpies by 0.05 eV per atom and volumes by 1.5% on average. Its competing phases and elements may have used any of our builds. Put on one zero, their energies agreed within 0.13 meV per atom in nine of ten, but about one magnetic run in fifty ended in another state."}, "notes": ["A learned potential took the relaxation's first steps, and DFT finished it. No distortion of lower symmetry was looked for, except any that an order of spins or orbitals brings, so the crystal may be unstable against one.", "The values with spin–orbit coupling rest on a further run, with no atom moved. All the others leave it out.", "The hull is built from a list of measured and predicted phases of these elements, in the same method. Most of those were relaxed by a learned potential and then loosely by DFT, which in a few left the potential's cell as it was.", "In our tests the cohesive energies of 22 transition metals missed by 0.4 eV per atom on average, and a compound carries its elements' errors in proportion.", "The states at the Fermi level are averaged over about 0.1 eV.", "The formation energy is relative to fcc Ce, ferromagnetic fcc Ni and hcp Os.", "Our list of phases has no other structure of this formula, so none was compared.", "r²SCAN leaves the 4f electron of trivalent Ce at the Fermi level, which can make an insulator a metal. A partly filled 4f shell has several states in r²SCAN, and a calculation can end in one that is up to 0.1 eV per atom above the lowest."], "values": {"formation_energy_eV_per_atom": -0.322, "energy_above_hull_meV_per_atom": 3, "cohesive_energy_eV_per_atom": 5.33, "band_gap_eV": 0.0, "states_at_fermi_level_per_eV_per_atom": 1.09, "unenhanced_sommerfeld_coefficient_mJ_per_K2_per_mol_of_atoms": 2.57, "density_g_per_cm3": 11.36, "volume_Å3_per_atom": 15.76, "magnetic_order": "none", "formation_energy_with_spin_orbit_eV_per_atom": -0.324, "band_gap_with_spin_orbit_eV": 0.0, "states_at_fermi_level_with_spin_orbit_per_eV_per_atom": 1.12, "dimensions_of_bonding": 3, "is_polar": false, "nearest_neighbours_Å": {"Ni–Ni": 2.51, "Ni–Os": 2.61, "Ce–Os": 2.94}, "neighbours": {"Ce": "3 Os at 2.94 Å, 9 Ni (6 at 3.00 and 3 at 3.06 Å) and 4 Ce (3 at 3.08 and 1 at 3.30 Å)", "Ni": "4 Ni at 2.51 Å, 2 Os at 2.61 Å and 6 Ce (4 at 3.00 and 2 at 3.06 Å) [icosahedron]", "Os": "6 Ni at 2.61 Å and 6 Ce at 2.94 Å [icosahedron]"}, "lowest_mixture_of_other_formulas": [{"formula": "CeNiOs", "space_group": "Imma", "share_of_atoms": 0.5, "formation_energy_eV_per_atom": -0.302, "structure_is_from": "Alexandria"}, {"formula": "CeNi3", "space_group": "P6_3/mmc", "share_of_atoms": 0.333, "formation_energy_eV_per_atom": -0.329, "structure_is_from": "the Materials Project"}, {"formula": "CeNi", "space_group": "Fd-3m", "share_of_atoms": 0.167, "formation_energy_eV_per_atom": -0.386, "structure_is_from": "Alexandria"}], "energy_above_that_mixture_meV_per_atom": 3}, "structure": {"cell": {"a": 5.014, "c": 13.025}, "sites": [["Ce", "6c", 0, 0, 0.3732], ["Ni", "9d", 0.5, 0, 0.5], ["Os", "3a", 0, 0, 0]], "relaxed_in": "r²SCAN", "before_relaxation": {"source": "a calculated one from the Alexandria database", "space_group": "R-3m", "cell": {"a": 5.06, "c": 13.1}, "sites": [["Ce", "6c", 0, 0, 0.3731], ["Ni", "9d", 0.5, 0, 0.5], ["Os", "3a", 0, 0, 0]]}}, "notes_on_the_results": {"notes": ["The relaxed crystal is itself among the listed phases, one from Alexandria.", "No lower state came from starting with parallel or opposed spins."]}, "run_times": {"relaxation_and_ground_state": ["The learned potential PET-OMat, first guess at the structure, which DFT may not use (6 atoms): 8 s on 4 vCPUs (AMD EPYC).", "r²SCAN single point, 16 runs: from 7 s (6 atoms, 98 k-points, spin-polarised) to 47 s (12 atoms, 196 k-points, spin-polarised, light settings) on 4 vCPUs (Intel Xeon), summing to 4.4 min.", "r²SCAN single point, 3 runs (12 atoms, spin-polarised, light settings): from 23 s (256 k-points) to 41 s (216 k-points) on 16 vCPUs (Intel Xeon), summing to 91 s.", "r²SCAN relaxation (6 atoms, 432 k-points, 4 steps): 17 s on 4 vCPUs (Intel Xeon).", "r²SCAN single point with band energies (6 atoms, 448 k-points, bands at 247 k-points): 21 s on 4 vCPUs (Intel Xeon).", "r²SCAN single point with density of states (6 atoms, 6×6×6 k-mesh, 12×12×12 k-mesh for the density of states): 16 s on 4 vCPUs (Intel Xeon).", "r²SCAN+SOC single point with density of states (6 atoms, 6×6×6 k-mesh, 12×12×12 k-mesh for the density of states): 12 s on 16 vCPUs (Intel Xeon).", "Together these used 49 vCPU-minutes."]}}